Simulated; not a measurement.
{"formula": "Co2Ni8Ge", "space_group": "C2/m", "property": "plasma frequency and Fermi velocity", "method": {"name": "r²SCAN", "program": "The DFT code and BoltzTraP2 26.3.1", "known_error": "In our tests on 28 metals, its plasma frequencies missed the measured ones by 13% in the median and were mostly too high, most of all in the magnets Fe and FeSn, at 1.7 and 2.6 times the measured."}, "notes": ["BoltzTraP2 interpolated the bands from 9898 irreducible k-points. The sums over the Fermi surface are at 300 K, without spin–orbit coupling. The plasma frequency is Drude's, unscreened. All electrons are taken to have one mean free path λ, which isn't calculated. Correlations that make electrons heavier are left out.", "These are the figures of the magnetic order that is given, and can change much with that order.", "The remaining notes are on the crystal's structure and ground state.", "r²SCAN puts the magnetic metals Cr, Fe and Co too low in energy beside many of their compounds, so one that has been made can seem unstable, most of all where that element is among its competing phases.", "r²SCAN can give a metal moments that are too large, or that the real one lacks, and can choose the wrong order."], "structure": {"cell": {"a": 12.67, "b": 3.524, "c": 5.469, "beta": 103.96}, "sites": [["Co", "4i", 0.2728, 0, 0.3675], ["Ni", "4i", 0.0912, 0, 0.4535], ["Ni", "4i", 0.1835, 0, 0.9105], ["Ni", "4i", 0.3617, 0, 0.8138], ["Ni", "4i", 0.4522, 0, 0.2747], ["Ge", "2a", 0, 0, 0]], "relaxed_in": "r²SCAN", "starting_structure": "a calculated one from the Alexandria database"}, "values": {"plasma_frequency_eV": 4.82, "rms_fermi_velocity_1e5_m_per_s": 3.19, "resistivity_times_mean_free_path_1e-16_ohm_m2": 9.78, "lowest_plasma_frequency_eV": 4.62, "highest_plasma_frequency_eV": 5.05, "resistivity_times_mean_free_path_along_best_axis_1e-16_ohm_m2": 8.72, "resistivity_times_mean_free_path_along_worst_axis_1e-16_ohm_m2": 10.6, "spin_polarisation_of_current_percent": 73}, "ground_state": {"method": "r²SCAN", "program": "dft", "energy_above_hull_meV_per_atom": 41, "magnetic_order": "ferromagnetic"}, "notes_on_the_results": {"notes": ["The plasma frequency is 5.05 eV along b, 4.80 at 30° from [101] and 4.62 at 15° from [10−1], with a root mean square of 4.82.", "The resistivity times λ is 8.72 × 10⁻¹⁶ Ω m² along b, 10.2 at 19° from the normal to the ab plane and 10.6 at 19° from a, with a harmonic mean of 9.78.", "The mean plasma frequency is 4.49 eV for the majority spin and 1.77 eV for the minority spin, which add in squares. In these sums the two spins have 0.18 and 0.77 states per eV and atom, with root-mean-square velocities of 6.85 and 1.30 × 10⁵ m/s. With one relaxation time, the current's spin polarisation is 73%, in favour of the majority spin."]}, "run_times": {"this_property": ["r²SCAN single point with band energies, 47 runs (11 atoms, 800 k-points, spin-polarised): from 30 s (bands at 331 k-points) to 2.7 min (bands at 380 k-points) on 16 vCPUs, summing to 47 min.", "BoltzTraP2, band interpolation and Boltzmann transport, 3 runs (11 atoms, 17 bands): from 24 s (482 irreducible k-points) to 32 s (1,326 irreducible k-points) on 4 vCPUs (AMD EPYC), summing to 81 s.", "BoltzTraP2, band interpolation and Boltzmann transport, 2 runs (11 atoms, 17 bands): 51 s (3,724 irreducible k-points) and 5.5 min (9,898 irreducible k-points) on 32 vCPUs (AMD EPYC).", "Together these used 16 vCPU-hours."]}}